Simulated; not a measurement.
{"formula": "RhPd2In3", "space_group": "P4/mmm", "property": "magnetic moments under pressure", "method": {"name": "r²SCAN, from cells of slightly less and more volume with the shape and atoms relaxed, at 0 K", "program": "dft", "known_error": "In our tests of r²SCAN on three strongly magnetic metals, the net moment's fall with pressure was within 12% of the measured one in two of them, but three times too small in YFe₂, and in 29 crystals whose d ln m/d ln V was 1 or more, another meta-GGA found no magnetic order in half, and typically differed by a factor of two in the rest."}, "caution": "Some of these results are doubtful; see the notes after them.", "structure": {"cell": {"a": 3.201, "c": 10.024}, "sites": [["Rh", "1a", 0, 0, 0], ["Pd", "2g", 0, 0, 0.3291], ["In", "1d", 0.5, 0.5, 0.5], ["In", "2h", 0.5, 0.5, 0.162]], "relaxed_in": "r²SCAN", "starting_structure": "a calculated one from the Alexandria database"}, "values": {"log_moment_slope_with_log_volume": null, "hydrostatic_bulk_modulus_GPa": 144}, "ground_state": {"method": "r²SCAN", "program": "dft", "energy_above_hull_meV_per_atom": 14, "magnetic_order": "ferromagnetic", "kind_of_order_is_decided_in_this_method": false}, "notes_on_the_results": {"notes": ["With 2% less and more volume (steps of 0.02 in ln V), and the shape and atoms relaxed, in the same magnetic order, the pressure changes by +3.03 and −2.72 GPa, which is a bulk modulus of 144 GPa. Each 1% of volume changes a by 0.33% and c by 0.34%.", "The moments are too weak for a slope, at 0.030 μB per atom. From the squeezed cell to the stretched one, the integral of the spin density's size is 0.026, 0.030 and 0.034 μB per atom.", "In this method a strain lowers the structure's energy, so it is mechanically unstable, and these results are for it with its symmetry kept.", "The remaining notes are on the crystal's structure and ground state.", "The magnetic order is undecided, since the lowest states are too close to rank with confidence. DFT often gives a metal weak moments that the real one lacks, so this one's may not be real."]}, "run_times": {"this_property": ["r²SCAN relaxation in a fixed cell, 7 runs (6 atoms, 864 k-points, spin-polarised): from 13 s (3 steps) to 18 s (2 steps) on 16 vCPUs, summing to 1.7 min."]}}